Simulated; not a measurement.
{"material": "Si₀.₉₃₇₅Ge₀.₀₆₂₅/Si₀.₃₄₃₇₅Ge₀.₆₅₆₂₅ on Ge(110)", "family": "junctions of silicon, germanium and tin", "design": {"substrate": "Ge", "face": "110", "first": "Si0.9375Ge0.0625", "second": "Si0.34375Ge0.65625"}, "junction": "Si₀.₉₃₇₅Ge₀.₀₆₂₅/Si₀.₃₄₃₇₅Ge₀.₆₅₆₂₅ on Ge(110)", "substrate": "Ge", "face": "110", "method": "VASP. Each layer is strained to the substrate's lattice and relaxed in r²SCAN+rVV10. Its band edges are HSE06's, plus the shift that spin–orbit coupling gives the valence edge in r²SCAN. A superlattice of the two, relaxed in r²SCAN, lines them up. An alloy's conduction edge is the centre of its lowest unfolded valley. Its valence edge comes from the centre of its cell's three top levels, split again by the standard three-band formula, with its parents' calculated splitting under this strain and the cell's own strength of spin–orbit coupling.", "check_against_measurements": {"summary": "Against 19 measured junctions on (001), the barrier for holes missed by 0.10 eV on average, which passed narrowly. Most were measured by only one laboratory each, 17 have pure silicon as one side, and only three differ in tin, by up to 10%. The four barriers for electrons all join silicon to alloys with at most 35% germanium, so those in germanium-rich or tin alloys are unchecked, as are junctions of germanium with its tin alloys, the (110) face and the gaps.", "properties": {"barrier for holes": {"bar": "met", "least_change_taken_as_resolved": "0.2 eV"}, "barrier for electrons": {"bar": "missed, with only four measured junctions against the six needed, though those were 0.05 eV off on average", "least_change_taken_as_resolved": "0.2 eV"}}}, "limits": "The atoms are at rest and the interfaces abrupt. Each layer is taken as coherent and uniform, whether or not it could be grown so. This method's gaps are mostly too small, by up to about 0.3 eV in cubic III–V compounds, 0.5 in cubic II–VI ones and 0.9 in ZnO, so it can close a narrow gap that is really open. Against the centre of the top levels in cells of 256 atoms, in r²SCAN without spin–orbit coupling, an alloy's valence edge was mostly within 0.04 eV, but up to 0.12 too low in alloys of very unlike anions, whose highest, partly localised level lay up to 0.18 above it. The small cell also mixes the valleys, so the conduction edge can lie 0.3 eV above the cell's lowest level, and is then uncertain by about 0.1.", "definition": "A barrier is the step in energy that a carrier meets in passing from the first layer into the second, as the mean of the superlattice's two interfaces. For electrons it is the second layer's conduction edge less the first's, and for holes the first layer's valence edge less the second's.", "barriers_eV": {"HSE06": {"electrons": 0.388, "holes": -0.258}, "HSE06 with spin–orbit coupling": {"electrons": 0.388, "holes": -0.293}}, "alignment_as_calculated": "of type II, with electrons in the first layer and holes in the second, whose edges lie 0.51 eV apart", "first_layer": {"material": "Si0.9375Ge0.0625", "cell": "one special quasirandom structure of 32 atoms", "unstrained_a_by_Vegards_law_A": 5.445, "mean_strain_in_plane_percent": 3.76, "strain_along_growth_axis_percent": -1.56, "mean_tensile_stress_in_plane_GPa": 7.6, "mean_bond_lengths_A": {"Si–Ge": 2.436, "Si–Si": 2.401}, "band_gap_eV": {"HSE06": 0.809, "HSE06 with spin–orbit coupling": 0.808}, "HSE06_valleys_above_conduction_edge_eV": {"X": [0.16, 0.15, 0.0], "Δ": [0.01, 0.01, 0.07], "L": [0.5, 0.5, 0.97, 0.97], "Γ": [1.64]}, "splitting_of_top_two_valence_bands_from_its_parents_under_this_strain_eV": 0.453, "small_cells_own_highest_level_above_the_valence_edge_eV": -0.02, "structure_before_relaxing": {"cell_A": [[7.99, 0.0, 0.0], [0.0, 11.3, 0.0], [0.0, 0.0, 7.532]], "symbols": ["Si", "Si", "Si", "Si", "Si", "Si", "Si", "Si", "Si", "Si", "Si", "Si", "Si", "Ge", "Si", "Si", "Si", "Si", "Si", "Si", "Si", "Si", "Si", "Si", "Si", "Si", "Si", "Si", "Si", "Si", "Si", "Ge"], "positions_A": [[0.0, 0.0, 0.941], [0.0, 1.412, 2.824], [1.998, 2.825, 2.824], [1.998, 4.238, 0.941], [0.0, 0.0, 4.707], [0.0, 1.412, 6.59], [1.998, 2.825, 6.59], [1.998, 4.238, 4.707], [0.0, 5.65, 0.941], [0.0, 7.062, 2.824], [1.998, 8.475, 2.824], [1.998, 9.888, 0.941], [0.0, 5.65, 4.707], [0.0, 7.062, 6.59], [1.998, 8.475, 6.59], [1.998, 9.888, 4.707], [3.995, 0.0, 0.941], [3.995, 1.412, 2.824], [5.993, 2.825, 2.824], [5.993, 4.238, 0.941], [3.995, 0.0, 4.707], [3.995, 1.412, 6.59], [5.993, 2.825, 6.59], [5.993, 4.238, 4.707], [3.995, 5.65, 0.941], [3.995, 7.062, 2.824], [5.993, 8.475, 2.824], [5.993, 9.888, 0.941], [3.995, 5.65, 4.707], [3.995, 7.062, 6.59], [5.993, 8.475, 6.59], [5.993, 9.888, 4.707]]}, "structure_after_relaxing": {"cell_A": [[7.99, 0.0, 0.0], [0.0, 11.3, 0.0], [0.0, 0.0, 7.581]], "symbols": ["Si", "Si", "Si", "Si", "Si", "Si", "Si", "Si", "Si", "Si", "Si", "Si", "Si", "Ge", "Si", "Si", "Si", "Si", "Si", "Si", "Si", "Si", "Si", "Si", "Si", "Si", "Si", "Si", "Si", "Si", "Si", "Ge"], "positions_A": [[-0.0, -0.018, 0.948], [0.004, 1.431, 2.838], [2.001, 2.81, 2.837], [2.0, 4.249, 0.951], [0.026, 0.006, 4.738], [0.004, 1.432, 6.637], [1.997, 2.815, 6.638], [2.0, 4.246, 4.734], [0.003, 5.61, 0.97], [0.002, 7.068, 2.839], [1.998, 8.458, 2.842], [2.002, 9.907, 0.952], [0.0, 5.614, 4.715], [0.003, 7.078, 6.636], [2.024, 8.482, 6.633], [2.002, 9.909, 4.733], [3.995, -0.012, 0.953], [3.991, 1.435, 2.838], [5.989, 2.804, 2.843], [5.99, 4.246, 0.951], [3.969, 0.012, 4.733], [3.991, 1.432, 6.637], [5.993, 2.809, 6.633], [5.99, 4.247, 4.734], [3.992, 5.63, 0.948], [3.993, 7.072, 2.839], [5.993, 8.438, 2.82], [5.988, 9.903, 0.952], [3.995, 5.635, 4.737], [3.993, 7.074, 6.637], [5.966, 8.462, 6.656], [5.988, 9.914, 4.733]]}}, "second_layer": {"material": "Si0.34375Ge0.65625", "cell": "one special quasirandom structure of 32 atoms", "unstrained_a_by_Vegards_law_A": 5.575, "mean_strain_in_plane_percent": 1.35, "strain_along_growth_axis_percent": -0.73, "mean_tensile_stress_in_plane_GPa": 2.7, "mean_bond_lengths_A": {"Ge–Ge": 2.457, "Si–Ge": 2.418, "Si–Si": 2.381}, "band_gap_eV": {"HSE06": 0.939, "HSE06 with spin–orbit coupling": 0.902}, "HSE06_valleys_above_conduction_edge_eV": {"Δ": [0.0, 0.0, 0.03], "L": [0.03, 0.0, 0.21, 0.22], "X": [0.13, 0.12, 0.07], "Γ": [0.69]}, "splitting_of_top_two_valence_bands_from_its_parents_under_this_strain_eV": 0.127, "small_cells_own_highest_level_above_the_valence_edge_eV": 0.017, "structure_before_relaxing": {"cell_A": [[7.99, 0.0, 0.0], [0.0, 11.3, 0.0], [0.0, 0.0, 7.821]], "symbols": ["Ge", "Ge", "Ge", "Si", "Ge", "Ge", "Ge", "Ge", "Si", "Ge", "Ge", "Ge", "Si", "Si", "Ge", "Ge", "Ge", "Ge", "Si", "Ge", "Ge", "Si", "Si", "Ge", "Si", "Si", "Si", "Ge", "Ge", "Ge", "Si", "Ge"], "positions_A": [[0.0, 0.0, 0.978], [0.0, 1.412, 2.933], [1.998, 2.825, 2.933], [1.998, 4.238, 0.978], [0.0, 0.0, 4.888], [0.0, 1.412, 6.844], [1.998, 2.825, 6.844], [1.998, 4.238, 4.888], [0.0, 5.65, 0.978], [0.0, 7.062, 2.933], [1.998, 8.475, 2.933], [1.998, 9.888, 0.978], [0.0, 5.65, 4.888], [0.0, 7.062, 6.844], [1.998, 8.475, 6.844], [1.998, 9.888, 4.888], [3.995, 0.0, 0.978], [3.995, 1.412, 2.933], [5.993, 2.825, 2.933], [5.993, 4.238, 0.978], [3.995, 0.0, 4.888], [3.995, 1.412, 6.844], [5.993, 2.825, 6.844], [5.993, 4.238, 4.888], [3.995, 5.65, 0.978], [3.995, 7.062, 2.933], [5.993, 8.475, 2.933], [5.993, 9.888, 0.978], [3.995, 5.65, 4.888], [3.995, 7.062, 6.844], [5.993, 8.475, 6.844], [5.993, 9.888, 4.888]]}, "structure_after_relaxing": {"cell_A": [[7.99, 0.0, 0.0], [0.0, 11.3, 0.0], [0.0, 0.0, 7.827]], "symbols": ["Ge", "Ge", "Ge", "Si", "Ge", "Ge", "Ge", "Ge", "Si", "Ge", "Ge", "Ge", "Si", "Si", "Ge", "Ge", "Ge", "Ge", "Si", "Ge", "Ge", "Si", "Si", "Ge", "Si", "Si", "Si", "Ge", "Ge", "Ge", "Si", "Ge"], "positions_A": [[-0.017, -0.015, 0.983], [-0.03, 1.449, 2.927], [1.988, 2.866, 2.905], [2.0, 4.305, 0.974], [-0.013, -0.009, 4.888], [-0.028, 1.446, 6.857], [2.025, 2.843, 6.879], [1.974, 4.286, 4.897], [0.01, 5.637, 0.951], [-0.027, 7.035, 2.931], [2.026, 8.435, 2.931], [1.999, 9.896, 0.974], [-0.016, 5.658, 4.921], [-0.028, 7.033, 6.854], [1.966, 8.429, 6.852], [2.003, 9.891, 4.895], [4.014, 0.011, 0.948], [4.023, 1.455, 2.932], [5.999, 2.845, 2.93], [5.988, 4.252, 0.975], [4.01, 0.016, 4.923], [4.024, 1.453, 6.853], [5.968, 2.822, 6.855], [6.017, 4.227, 4.897], [3.984, 5.644, 1.002], [4.022, 7.055, 2.905], [5.967, 8.426, 2.926], [5.993, 9.835, 0.974], [4.012, 5.664, 4.866], [4.022, 7.058, 6.879], [6.021, 8.421, 6.857], [5.988, 9.829, 4.895]]}}, "superlattice_before_relaxing": {"cell_A": [[7.99, 0.0, 0.0], [0.0, 11.3, 0.0], [0.0, 0.0, 30.815]], "symbols": ["Si", "Si", "Si", "Si", "Si", "Si", "Si", "Si", "Si", "Si", "Si", "Si", "Si", "Ge", "Si", "Si", "Si", "Si", "Si", "Si", "Si", "Si", "Si", "Si", "Si", "Si", "Si", "Si", "Si", "Si", "Si", "Ge", "Si", "Si", "Si", "Si", "Si", "Si", "Si", "Si", "Si", "Si", "Si", "Si", "Si", "Ge", "Si", "Si", "Si", "Si", "Si", "Si", "Si", "Si", "Si", "Si", "Si", "Si", "Si", "Si", "Si", "Si", "Si", "Ge", "Ge", "Ge", "Ge", "Si", "Ge", "Ge", "Ge", "Ge", "Si", "Ge", "Ge", "Ge", "Si", "Si", "Ge", "Ge", "Ge", "Ge", "Si", "Ge", "Ge", "Si", "Si", "Ge", "Si", "Si", "Si", "Ge", "Ge", "Ge", "Si", "Ge", "Ge", "Ge", "Ge", "Si", "Ge", "Ge", "Ge", "Ge", "Si", "Ge", "Ge", "Ge", "Si", "Si", "Ge", "Ge", "Ge", "Ge", "Si", "Ge", "Ge", "Si", "Si", "Ge", "Si", "Si", "Si", "Ge", "Ge", "Ge", "Si", "Ge"], "positions_A": [[7.99, 11.282, 0.948], [0.004, 1.431, 2.838], [2.001, 2.81, 2.837], [2.0, 4.249, 0.951], [0.026, 0.006, 4.738], [0.004, 1.432, 6.637], [1.997, 2.815, 6.638], [2.0, 4.246, 4.734], [0.003, 5.61, 0.97], [0.002, 7.068, 2.839], [1.998, 8.458, 2.842], [2.002, 9.907, 0.952], [0.0, 5.614, 4.715], [0.003, 7.078, 6.636], [2.024, 8.482, 6.633], [2.002, 9.909, 4.733], [3.995, 11.288, 0.953], [3.991, 1.435, 2.838], [5.989, 2.804, 2.843], [5.99, 4.246, 0.951], [3.969, 0.012, 4.733], [3.991, 1.432, 6.637], [5.993, 2.809, 6.633], [5.99, 4.247, 4.734], [3.992, 5.63, 0.948], [3.993, 7.072, 2.839], [5.993, 8.438, 2.82], [5.988, 9.903, 0.952], [3.995, 5.635, 4.737], [3.993, 7.074, 6.637], [5.966, 8.462, 6.656], [5.988, 9.914, 4.733], [7.99, 11.282, 8.528], [0.004, 1.431, 10.419], [2.001, 2.81, 10.418], [2.0, 4.249, 8.532], [0.026, 0.006, 12.319], [0.004, 1.432, 14.218], [1.997, 2.815, 14.219], [2.0, 4.246, 12.315], [0.003, 5.61, 8.551], [0.002, 7.068, 10.42], [1.998, 8.458, 10.423], [2.002, 9.907, 8.533], [0.0, 5.614, 12.296], [0.003, 7.078, 14.217], [2.024, 8.482, 14.214], [2.002, 9.909, 12.314], [3.995, 11.288, 8.533], [3.991, 1.435, 10.419], [5.989, 2.804, 10.423], [5.99, 4.246, 8.532], [3.969, 0.012, 12.313], [3.991, 1.432, 14.218], [5.993, 2.809, 14.214], [5.99, 4.247, 12.315], [3.992, 5.63, 8.529], [3.993, 7.072, 10.42], [5.993, 8.438, 10.401], [5.988, 9.903, 8.533], [3.995, 5.635, 12.318], [3.993, 7.074, 14.217], [5.966, 8.462, 14.236], [5.988, 9.914, 12.314], [7.974, 11.285, 16.144], [7.96, 1.449, 18.088], [1.988, 2.866, 18.066], [2.0, 4.305, 16.135], [7.977, 11.291, 20.049], [7.962, 1.446, 22.018], [2.025, 2.843, 22.041], [1.974, 4.286, 20.058], [0.01, 5.637, 16.112], [7.964, 7.035, 18.092], [2.026, 8.435, 18.092], [1.999, 9.896, 16.135], [7.974, 5.658, 20.082], [7.962, 7.033, 22.015], [1.966, 8.429, 22.013], [2.003, 9.891, 20.056], [4.014, 0.011, 16.109], [4.023, 1.455, 18.093], [5.999, 2.845, 18.092], [5.988, 4.252, 16.136], [4.01, 0.016, 20.084], [4.024, 1.453, 22.014], [5.968, 2.822, 22.016], [6.017, 4.227, 20.058], [3.984, 5.644, 16.163], [4.022, 7.055, 18.066], [5.967, 8.426, 18.087], [5.993, 9.835, 16.135], [4.012, 5.664, 20.027], [4.022, 7.058, 22.04], [6.021, 8.421, 22.018], [5.988, 9.829, 20.056], [7.974, 11.285, 23.971], [7.96, 1.449, 25.915], [1.988, 2.866, 25.893], [2.0, 4.305, 23.962], [7.977, 11.291, 27.876], [7.962, 1.446, 29.845], [2.025, 2.843, 29.868], [1.974, 4.286, 27.885], [0.01, 5.637, 23.939], [7.964, 7.035, 25.919], [2.026, 8.435, 25.919], [1.999, 9.896, 23.962], [7.974, 5.658, 27.909], [7.962, 7.033, 29.842], [1.966, 8.429, 29.84], [2.003, 9.891, 27.883], [4.014, 0.011, 23.936], [4.023, 1.455, 25.92], [5.999, 2.845, 25.919], [5.988, 4.252, 23.963], [4.01, 0.016, 27.911], [4.024, 1.453, 29.841], [5.968, 2.822, 29.843], [6.017, 4.227, 27.885], [3.984, 5.644, 23.99], [4.022, 7.055, 25.893], [5.967, 8.426, 25.914], [5.993, 9.835, 23.963], [4.012, 5.664, 27.854], [4.022, 7.058, 29.867], [6.021, 8.421, 29.845], [5.988, 9.829, 27.883]]}, "superlattice_after_relaxing": {"cell_A": [[7.99, 0.0, 0.0], [0.0, 11.3, 0.0], [0.0, 0.0, 30.815]], "symbols": ["Si", "Si", "Si", "Si", "Si", "Si", "Si", "Si", "Si", "Si", "Si", "Si", "Si", "Ge", "Si", "Si", "Si", "Si", "Si", "Si", "Si", "Si", "Si", "Si", "Si", "Si", "Si", "Si", "Si", "Si", "Si", "Ge", "Si", "Si", "Si", "Si", "Si", "Si", "Si", "Si", "Si", "Si", "Si", "Si", "Si", "Ge", "Si", "Si", "Si", "Si", "Si", "Si", "Si", "Si", "Si", "Si", "Si", "Si", "Si", "Si", "Si", "Si", "Si", "Ge", "Ge", "Ge", "Ge", "Si", "Ge", "Ge", "Ge", "Ge", "Si", "Ge", "Ge", "Ge", "Si", "Si", "Ge", "Ge", "Ge", "Ge", "Si", "Ge", "Ge", "Si", "Si", "Ge", "Si", "Si", "Si", "Ge", "Ge", "Ge", "Si", "Ge", "Ge", "Ge", "Ge", "Si", "Ge", "Ge", "Ge", "Ge", "Si", "Ge", "Ge", "Ge", "Si", "Si", "Ge", "Ge", "Ge", "Ge", "Si", "Ge", "Ge", "Si", "Si", "Ge", "Si", "Si", "Si", "Ge", "Ge", "Ge", "Si", "Ge"], "positions_A": [[7.984, 11.263, 0.997], [0.003, 1.435, 2.855], [1.998, 2.811, 2.838], [1.997, 4.272, 0.972], [0.028, 0.005, 4.745], [0.004, 1.432, 6.638], [1.997, 2.815, 6.638], [2.001, 4.244, 4.735], [-0.007, 5.625, 0.932], [0.002, 7.07, 2.821], [2.0, 8.455, 2.85], [1.994, 9.92, 0.984], [0.001, 5.611, 4.699], [0.003, 7.075, 6.626], [2.025, 8.48, 6.631], [2.003, 9.908, 4.736], [4.003, 11.274, 0.949], [3.992, 1.434, 2.828], [5.992, 2.8, 2.845], [5.992, 4.244, 0.959], [3.967, 0.014, 4.726], [3.991, 1.433, 6.631], [5.993, 2.809, 6.629], [5.989, 4.246, 4.731], [4.0, 5.609, 0.981], [3.993, 7.07, 2.848], [5.991, 8.43, 2.815], [5.998, 9.892, 0.947], [3.995, 5.632, 4.742], [3.992, 7.072, 6.638], [5.965, 8.46, 6.649], [5.988, 9.913, 4.725], [7.99, 11.281, 8.522], [0.004, 1.427, 10.408], [2.001, 2.804, 10.413], [2.0, 4.248, 8.532], [0.03, 0.009, 12.309], [0.006, 1.468, 14.177], [1.999, 2.844, 14.213], [2.0, 4.25, 12.299], [0.003, 5.61, 8.547], [0.002, 7.073, 10.416], [1.998, 8.461, 10.412], [2.002, 9.907, 8.524], [0.001, 5.609, 12.286], [0.007, 7.062, 14.216], [2.026, 8.454, 14.171], [2.001, 9.91, 12.3], [3.995, 11.288, 8.522], [3.991, 1.43, 10.408], [5.99, 2.8, 10.414], [5.99, 4.245, 8.527], [3.966, 0.012, 12.306], [3.989, 1.468, 14.18], [5.991, 2.812, 14.178], [5.99, 4.252, 12.295], [3.992, 5.63, 8.531], [3.993, 7.076, 10.418], [5.992, 8.443, 10.398], [5.988, 9.904, 8.525], [3.994, 5.627, 12.306], [3.988, 7.059, 14.204], [5.965, 8.422, 14.215], [5.989, 9.914, 12.32], [7.98, 11.304, 16.091], [7.96, 1.444, 18.067], [1.991, 2.866, 18.064], [2.005, 4.281, 16.112], [7.974, 11.293, 20.04], [7.961, 1.446, 22.017], [2.026, 2.844, 22.04], [1.972, 4.289, 20.056], [0.021, 5.621, 16.151], [7.963, 7.032, 18.111], [2.024, 8.439, 18.081], [2.006, 9.883, 16.101], [7.973, 5.662, 20.098], [7.962, 7.034, 22.027], [1.966, 8.431, 22.014], [2.003, 9.892, 20.052], [4.005, 0.027, 16.114], [4.023, 1.458, 18.103], [5.998, 2.85, 18.088], [5.986, 4.253, 16.127], [4.012, 0.016, 20.092], [4.025, 1.453, 22.022], [5.967, 2.823, 22.02], [6.018, 4.227, 20.06], [3.975, 5.664, 16.129], [4.021, 7.056, 18.053], [5.968, 8.432, 18.091], [5.983, 9.849, 16.143], [4.012, 5.667, 20.02], [4.022, 7.058, 22.039], [6.022, 8.422, 22.026], [5.987, 9.826, 20.064], [7.973, 11.288, 23.978], [7.96, 1.453, 25.927], [1.989, 2.874, 25.899], [2.0, 4.305, 23.963], [7.972, 11.29, 27.886], [7.959, 1.41, 29.887], [2.024, 2.813, 29.871], [1.973, 4.284, 27.901], [0.011, 5.637, 23.944], [7.963, 7.029, 25.924], [2.027, 8.432, 25.931], [2.0, 9.896, 23.971], [7.972, 5.665, 27.919], [7.959, 7.048, 29.845], [1.964, 8.458, 29.884], [2.005, 9.891, 27.899], [4.015, 0.014, 23.947], [4.024, 1.461, 25.932], [6.0, 2.851, 25.93], [5.989, 4.252, 23.969], [4.014, 0.018, 27.922], [4.027, 1.419, 29.881], [5.969, 2.818, 29.879], [6.017, 4.221, 27.908], [3.983, 5.643, 23.989], [4.022, 7.049, 25.894], [5.966, 8.42, 25.916], [5.993, 9.835, 23.97], [4.014, 5.671, 27.867], [4.026, 7.073, 29.88], [6.024, 8.461, 29.869], [5.986, 9.824, 27.879]]}, "run_times": ["r²SCAN+rVV10 relaxation of a strained layer in VASP, 2 runs (32 atoms): 650 to 1,851 s each on 16 vCPUs (AMD EPYC, Intel Xeon).", "r²SCAN and HSE06 levels of a strained layer in VASP, 2 runs (32 atoms): 420 to 3,178 s each on 16 vCPUs (AMD EPYC).", "r²SCAN levels of a strained layer, without and with spin–orbit coupling, in VASP, 2 runs (32 atoms): 219 to 668 s each on 16 vCPUs (AMD EPYC, Intel Xeon).", "r²SCAN relaxation of the superlattice in VASP (128 atoms): 539 s on 60 vCPUs (Intel Xeon)."]}